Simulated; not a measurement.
{"material": "amorphous B₅₆Ca₃₈Al₆ oxide", "nominal_atomic_percent": {"Al": 2.6, "B": 24.24, "Ca": 16.45, "O": 56.71}, "how_its_cells_were_made": "The learned potential PET-MAD-S 1.6 cooled 6 melts of about 98 atoms (starting temperature 2600 to 3300 K) at 71 to 90 K/ps, with its pressure corrected to DFT's, to 45% of their starting temperature, and then to 300 K in a few ps. VASP, in r²SCAN+rVV10 without spin, then relaxed each glass's atoms and volume at 0 K. Springs kept the hot anions from pairing. So fast a quench leaves more disorder than a real glass has, and the composition may really crystallise or unmix.", "cell": "Number 1 of 6. One cell's values scatter about the glass's.", "atoms_in_the_cell": {"Al": 3, "B": 25, "Ca": 17, "O": 59}, "structure": {"method": "A learned potential's quench, last relaxed in r²SCAN+rVV10 by our DFT code.", "cubic_cell_side_angstrom": 10.674, "positions_angstrom": {"Al": [[1.18, 3.91, 6.88], [8.22, 9.09, 7.91], [2.76, 9.31, 1.49]], "B": [[9.52, 6.39, 1.47], [8.57, 8.9, 4.1], [6.59, 9.06, 5.66], [0.02, 7.89, 3.13], [2.17, 3.68, 4.03], [6.48, 3.53, 9.46], [2.44, 8.47, 4.09], [3.4, 7.93, 8.41], [3.56, 2.81, 7.02], [4.36, 0.88, 1.26], [3.86, 7.02, 0.68], [8.24, 7.59, 10.02], [7.98, 10.04, 1.94], [9.27, 4.54, 6.36], [9.24, 0.85, 3.6], [1.12, 6.54, 8.19], [5.02, 5.97, 3.9], [6.75, 1.01, 8.89], [7.39, 2.45, 3.76], [0.91, 0.67, 4.43], [9.78, 10.37, 5.76], [1.1, 0.26, 10.5], [9.74, 6.83, 6.83], [0.21, 2.72, 10.51], [0.26, 5.14, 10.27]], "Ca": [[4.42, 0.94, 4.69], [6.25, 3.11, 6.66], [0.44, 8.3, 10.34], [5.15, 3.34, 2.35], [6.41, 6.5, 7.43], [6.46, 5.87, 0.71], [1.96, 1.81, 2.19], [2.0, 5.84, 2.16], [5.57, 9.21, 2.67], [5.68, 9.27, 9.85], [7.73, 6.05, 4.41], [3.41, 0.85, 9.01], [3.66, 4.85, 8.99], [7.65, 1.71, 0.61], [9.66, 3.67, 2.52], [1.36, 9.35, 7.15], [3.27, 6.09, 5.88]], "O": [[5.93, 5.57, 2.93], [9.72, 2.65, 0.46], [2.61, 7.71, 0.77], [1.81, 4.16, 5.26], [3.26, 9.13, 3.17], [2.54, 8.39, 5.4], [7.41, 3.0, 2.51], [8.71, 0.48, 2.3], [0.0, 1.05, 3.45], [8.61, 6.73, 0.37], [0.37, 0.24, 5.65], [4.28, 1.66, 6.89], [10.57, 5.36, 0.9], [2.04, 7.6, 8.67], [0.31, 6.18, 9.41], [4.12, 4.04, 6.83], [2.19, 0.71, 4.21], [0.26, 7.34, 7.31], [9.02, 8.58, 9.51], [5.11, 0.89, 2.39], [8.97, 10.36, 4.6], [10.37, 7.57, 1.82], [1.12, 1.66, 10.54], [6.98, 7.4, 9.53], [0.73, 3.88, 9.93], [9.83, 8.2, 4.12], [5.75, 9.76, 4.89], [7.94, 4.47, 6.15], [3.68, 6.08, 3.63], [4.23, 6.9, 8.08], [3.69, 9.24, 8.51], [4.01, 10.27, 0.73], [7.15, 2.4, 8.81], [1.37, 7.81, 3.37], [6.61, 8.92, 7.02], [1.76, 5.41, 7.63], [6.27, 2.42, 4.51], [7.95, 8.97, 2.8], [7.14, 10.06, 0.91], [8.57, 7.27, 7.27], [7.65, 8.33, 5.01], [9.86, 5.77, 5.92], [7.62, 0.03, 8.63], [3.76, 1.98, 0.75], [5.5, 6.22, 5.19], [1.31, 10.25, 1.04], [9.51, 9.78, 6.9], [6.37, 3.57, 0.13], [1.11, 10.3, 9.33], [8.66, 2.01, 4.19], [6.03, 4.52, 8.66], [5.0, 7.7, 0.9], [1.25, 3.84, 2.97], [3.78, 5.67, 0.47], [3.34, 3.06, 3.72], [8.9, 5.77, 2.54], [2.29, 2.71, 7.63], [10.12, 3.63, 6.9], [5.55, 0.83, 9.48]]}}, "density": {"method": "The volume that VASP's r²SCAN+rVV10 gave after the learned potential's quench.", "known_error": "It was 4% from the measured density (root mean square) in 45 oxide glasses and dense films.", "g_per_cm3": 2.7}, "thermal_conductivity": {"method": "Calculated by the harmonic theory of Allen and Feldman, in r²SCAN+rVV10 without spin, by our plane-wave PAW DFT code. That relaxed the cell's atoms again at its volume, to 0.003 eV/Å, and found its force constants by perturbation theory, at 500 eV and Γ. They were interpolated to 4×4×4 wavevectors, with the long-ranged forces of the Born charges. A mode's diffusivity sums its couplings to the others by the heat flux, and we gave that sum's delta function a Gaussian's standard deviation of 1.3 meV, which is four spacings of the lower half of the modes. The modes have Bose–Einstein statistics, and the structure is frozen at every temperature. Anharmonicity, the long free paths of sound waves, any electrons' heat and a film's interfaces are left out.", "known_error": "It usually reads low, and it failed its check on films. For about 55 bulk oxide glasses at room temperature, it gave a median 0.8 of the measured value, and 0.65 to 1.1 for eight in ten. About a quarter of those were measured as diffusivities, which we multiplied by our own heat capacities. For 19 oxide and nitride films the median was 0.8 too, but that range was 0.5 to 1.6, and it predicted the changes between one laboratory's films no better than assuming none. In–Zn and In–Ga–Zn oxides read 0.45 to 0.75, and no oxide of Hf or Zr could be checked. Other temperatures are nearly unchecked, and the cold values can be much lower still, as Si₃N₄'s was at 100 K.", "at_300_k_w_per_m_k": 0.762, "along_x_y_and_z_at_300_k_w_per_m_k": [0.829, 0.753, 0.706], "by_temperature_w_per_m_k": {"100 K": 0.443, "150 K": 0.586, "200 K": 0.67, "250 K": 0.724, "300 K": 0.762, "400 K": 0.814, "500 K": 0.849, "600 K": 0.873}}, "dielectric_response": {"method": "Perturbation theory in r²SCAN+rVV10 by our DFT code, on a shifted 2×2×2 mesh, with the ions' part from the harmonic modes at Γ. One soft mode can dominate that part in a cell.", "known_error": "These weren't themselves checked against measurements. In 356 oxide cells both constants were a median 2% above those of a method in VASP, whose static constant erred by about 25% against measured oxides. That one was 1.6 to 1.8 times too high for five of nine films with much La or Zr, and only 0.4 to 0.6 of the four highest measured constants, those of Nb₂O₅, SrTa₂O₆, LaLuO₃ and a bismuth borate.", "electronic_dielectric_constant": 2.7, "static_dielectric_constant": 8.34, "mean_born_charges_e": {"Al": 2.86, "B": 2.13, "Ca": 2.37, "O": -1.73}}, "run_times": ["r²SCAN+rVV10 relaxation, perturbation theory with a field and Allen–Feldman sums in our DFT code (104 atoms): 457 s on 16 vCPUs (AMD EPYC)."]}